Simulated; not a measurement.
{"formula": "Sr2YAlTe5", "space_group": "Cmc2_1", "property": "dielectric response", "method": {"name": "r²SCAN perturbation theory for the field, and r²SCAN+rVV10 finite displacements for the vibrations, at 0 K", "program": "dft", "known_error": "In our tests against measurements, in r²SCAN, electronic permittivities of main-group and closed-shell compounds were typically 4% too high (65 crystals), and static ones under 20 were 4% off (85, mostly measured at room temperature)."}, "notes": ["In our tests on crystals that have gaps under 1.5 eV and no Pb or Bi, the electronic permittivity was up to 40% off.", "The indices and the reflectance, at normal incidence, hold well below the gap and above the vibrations, and the polarisability is by Clausius and Mossotti's relation. A single permittivity is a mean over directions, and the single index and the reflectance follow from the mean electronic permittivity. The principal indices are listed lowest first, and the birefringence is their spread.", "Tensors have x along a and y in the plane of a and b, and a Born tensor is that of the atom at its site's listed position, with a row for each direction of the field. An element's sites are numbered in the structure's order.", "The listed frequencies are harmonic, at Γ and transverse, with each degenerate set given once. Stability away from Γ wasn't calculated.", "The static permittivity is for a cell that keeps its shape, so it leaves out any part from a piezoelectric strain.", "The values leave out spin–orbit coupling.", "The remaining notes are on the crystal's structure and ground state.", "The gap in r²SCAN+rVV10 is typically 20 to 30% too narrow, by our tests.", "With spin–orbit coupling a gap in r²SCAN+rVV10 is usually too narrow, so it needn't be nearer the real one than the gap without."], "structure": {"cell": {"a": 4.361, "b": 19.802, "c": 13.788}, "sites": [["Sr", "4a", 0, 0.1196, 0], ["Sr", "4a", 0, 0.1237, 0.3566], ["Y", "4a", 0, 0.2044, 0.6563], ["Al", "4a", 0, 0.4393, 0.255], ["Te", "4a", 0, 0.0429, 0.6451], ["Te", "4a", 0, 0.2945, 0.0046], ["Te", "4a", 0, 0.3124, 0.3172], ["Te", "4a", 0, 0.3554, 0.6767], ["Te", "4a", 0, 0.5014, 0.4177]], "relaxed_in": "r²SCAN+rVV10", "starting_structure": "a calculated one from the Alexandria database"}, "values": {"static_permittivity": 14.0, "electronic_permittivity": 6.99, "ionic_permittivity": 7.02, "refractive_index": 2.64, "principal_refractive_indices": [2.599, 2.646, 2.685], "birefringence": 0.086, "reflectance_below_the_gap": 0.203, "electronic_polarisability_Å3_per_formula_unit": 47.4, "static_permittivity_tensor": [[13.3, 0, 0], [0, 14.2, 0], [0, 0, 14.5]], "electronic_permittivity_tensor": [[7.21, 0, 0], [0, 6.75, 0], [0, 0, 7.0]], "born_charges_e": [{"site": "Sr1", "mean": 2.6, "tensor": [[2.43, 0, 0], [0, 2.54, 0.28], [0, 0.18, 2.84]]}, {"site": "Sr2", "mean": 2.73, "tensor": [[2.63, 0, 0], [0, 2.78, -0.32], [0, 0.09, 2.78]]}, {"site": "Y", "mean": 3.49, "tensor": [[4.24, 0, 0], [0, 3.35, -0.4], [0, -0.36, 2.87]]}, {"site": "Al", "mean": 2.29, "tensor": [[2.62, 0, 0], [0, 2.24, 0.24], [0, 0.3, 2.0]]}, {"site": "Te1", "mean": -1.92, "tensor": [[-2.46, 0, 0], [0, -2.03, 0.06], [0, 0.02, -1.26]]}, {"site": "Te2", "mean": -2.51, "tensor": [[-3.2, 0, 0], [0, -1.65, 0.05], [0, 0, -2.68]]}, {"site": "Te3", "mean": -2.23, "tensor": [[-2.39, 0, 0], [0, -2.2, -0.16], [0, -0.21, -2.11]]}, {"site": "Te4", "mean": -2.42, "tensor": [[-2.12, 0, 0], [0, -2.71, -0.05], [0, -0.09, -2.42]]}, {"site": "Te5", "mean": -2.03, "tensor": [[-1.76, 0, 0], [0, -2.31, -0.07], [0, -0.18, -2.02]]}], "infrared_active_frequencies_cm-1": [27, 38, 42, 50, 54, 54, 61, 61, 63, 67, 75, 78, 79, 80, 88, 88, 92, 94, 98, 99, 100, 109, 111, 114, 116, 117, 122, 127, 128, 132, 137, 138, 140, 158, 159, 169, 180, 257, 284, 285, 356, 363], "permittivity_that_each_adds": [0.63, 0.0, 0.11, 0.67, 0.02, 0.44, 0.08, 0.03, 0.0, 0.11, 0.0, 0.05, 0.08, 0.0, 0.01, 0.02, 0.03, 0.09, 0.0, 0.01, 0.14, 0.06, 0.0, 0.78, 0.03, 0.36, 0.81, 0.06, 0.06, 0.0, 1.21, 0.0, 0.09, 0.3, 0.0, 0.23, 0.02, 0.25, 0.13, 0.0, 0.08, 0.01], "other_optical_frequencies_cm-1": [44, 55, 56, 70, 87, 107, 115, 137, 254], "highest_polar_longitudinal_frequency_cm-1": 363}, "ground_state": {"method": "r²SCAN+rVV10", "program": "dft", "energy_above_hull_meV_per_atom": 9, "magnetic_order": "none"}, "notes_on_the_results": {"notes": ["Of the 7.02 that the ions add to the mean permittivity, 1.21 comes from the vibration at 137 cm⁻¹ (kinetic energy 58% Y and 37% Te), 0.81 from that at 122 cm⁻¹ (51% Te and 47% Sr) and 0.78 from that at 114 cm⁻¹ (65% Te and 32% Sr). The lowest vibration that adds 0.1 or more is at 27 cm⁻¹ (69% Te and 20% Sr), and adds 0.63. The polar vibrations' mean frequency, weighted by what each adds and taken over inverse squares, is 64 cm⁻¹.", "The lowest optical vibration's kinetic energy is 69% Te and 20% Sr, and the highest one's 89% Al and 11% Te."]}, "run_times": {"this_property": ["r²SCAN+rVV10 finite-difference Γ-point phonons with their ground state (18 atoms, 24 k-points): 5.8 min on 16 vCPUs (Intel Xeon).", "r²SCAN DFPT permittivity and Born charges with their ground state (18 atoms, 24 k-points, 162-point k-mesh for the density and further k-points of its own for the field's response): 5.2 min on 16 vCPUs (Intel Xeon).", "Together these used 2.9 vCPU-hours."]}}